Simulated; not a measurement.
{"formula": "Cu2CdSnS4", "space_group": "Pmn2_1", "property": "point defect", "of": {"defect": "S vacancy", "site": ["S", "4b", 0.257, 0.1477, 0.3573]}, "method": {"name": "r²SCAN supercell at one k-point, searched from several starting structures in PBEsol, corrected for its size, and set against HSE06's band edges", "program": "VASP 6.6.1, with our DFT code for the band edges and the permittivity, and pydefect 0.10.1 for the correction", "known_error": "Seven anion vacancies' levels were 0.6 eV from measured ones on average; formation energies were 0.5 eV off for Schottky and Frenkel pairs, nearly all in halides, and a like calculation of neutral oxygen vacancies was 0.8 eV off."}, "notes": ["The remaining notes are on the crystal's structure and ground state.", "r²SCAN puts Cu's and Ag's filled d levels too high, so such a compound's gap is typically 0.6 to 1.1 eV too narrow, and can close."], "caution": "Some of these results are doubtful; see the notes after them.", "values": {"host_band_gap_eV": 1.13, "stable_charges": [0], "further_charges_may_be_stable": true, "transition_levels": [], "formation_energy_with_fermi_level_at_valence_band_top_eV": {"0": 0.89}, "formation_energy_with_fermi_level_in_mid_gap_eV": 0.89, "growth_for_these_energies": {"favours_the_defect": "most", "chemical_potentials_from_elements_at_0_K_eV": {"S": -0.84}, "in_equilibrium_with": ["the phases into which the crystal would decompose, in its place", "elemental Cu", "solid SnS from the Materials Project", "solid Cu₃SnS₄ from Alexandria"]}, "opposite_growth": {"chemical_potentials_from_elements_at_0_K_eV": {"S": -0.54}, "in_equilibrium_with": ["the phases into which the crystal would decompose, in its place", "solid CdS from the Materials Project", "solid SnS from the Materials Project", "solid Cu₃SnS₄ from Alexandria", "solid Cu₂CdSn₃S₈ from the Materials Project"], "adds_to_formation_energy_eV": 0.29}}, "structure": {"cell": {"a": 7.853, "b": 6.719, "c": 6.43}, "sites": [["Cu", "4b", 0.2504, 0.1677, 0], ["Cd", "2a", 0, 0.3335, 0.5015], ["Sn", "2a", 0, 0.6737, 0.9994], ["S", "2a", 0, 0.3235, 0.8981], ["S", "2a", 0, 0.6951, 0.3787], ["S", "4b", 0.257, 0.1477, 0.3573]], "relaxed_in": "r²SCAN", "starting_structure": "a guess, made by putting other elements into a known structure and scaling its cell"}, "ground_state": {"method": "r²SCAN", "program": "our DFT code", "energy_above_hull_meV_per_atom": 9, "magnetic_order": "none"}, "notes_on_the_results": {"notes": ["Charges from +2 to 0 were calculated, in a supercell of 64 atoms whose images lie 12.2 Å apart. There, at one mean-value k-point, away from Γ, VASP relaxed eight defect structures with PBEsol, and then, with r²SCAN, the best at each charge that the defect held. A relaxation stops, often at its first step in the second functional, once it is predicted to gain under 4 meV more in the first or 8 meV in the second, and that gain is counted. One that runs out of steps may have up to 50 meV left. The size correction (after Kumagai and Oba) uses a static permittivity of 10.8 to 11.8 by axis, from our DFT code's perturbation theory with r²SCAN. That functional gives this crystal a direct gap of only 0.33 eV, so the permittivity is a rough one, from a coarse k-mesh that avoids the points of high symmetry. Of three sites it is on the one that is lowest at a charge of +2, by 0.11 and 0.27 eV in PBEsol. Its other charges were started only there, and on another site its levels may differ.", "Aligned by the mean electrostatic potential, HSE06's valence-band top lies 0.66 eV below r²SCAN's, and its conduction-band bottom 0.13 eV above r²SCAN's, whose gap is 0.34 eV with the supercell's settings. These values leave out spin–orbit coupling, which narrows the ground state's gap by 0.02 eV. Unless it is said below, a deep level stays put while those edges move, so its depth changes by that edge's shift.", "The defect is neutral at every Fermi level, with no level in the gap.", "At a charge of 0, its 2 nearest Cu (at first 2.31 Å away) move about 0.6 Å outwards, its nearest Sn (at first 2.43 Å away) moves about 0.5 Å inwards, and its nearest Cd (at first 2.55 Å away) moves about 0.25 Å inwards.", "These energies put the crystal 9 meV per atom above its competing phases of other formulas, which is within the functional's error, so it is taken as level with them, which narrows the chemical potentials' range or fixes them.", "No run was made at a negative charge, since the search stops where PBEsol shows no level of the defect's own for more electrons, so such a state isn't ruled out.", "Another form of this crystal is 3 meV per atom lower, so this one may be unstable to a distortion that this supercell can't hold."]}, "run_times": {"this_property": ["Our DFT code, r²SCAN single point (16 atoms, 36 k-points): 21 s on 4 vCPUs (Intel Xeon).", "Our DFT code, HSE06 single point with band energies (16 atoms, 54 k-points, bands at 1 k-point): 5.2 min on 16 vCPUs (Intel Xeon).", "Our DFT code, r²SCAN single point with band energies (16 atoms, 64 k-points, bands at 4 k-points): 25 s on 4 vCPUs (Intel Xeon).", "Our DFT code, r²SCAN DFPT permittivity and Born charges with their ground state (16 atoms, 36 k-points): 6.5 min on 16 vCPUs (Intel Xeon).", "Our DFT code, r²SCAN DFPT Γ-point phonons with their ground state (16 atoms, 36 k-points): 57 min on 16 vCPUs (Intel Xeon).", "pydefect, finite-size charge corrections, 5 runs: 2 s each on 4 vCPUs, summing to 10 s.", "Its runs, timed or not, include those on the perfect crystal, and any on an element, but not those behind its hull of competing phases."]}}